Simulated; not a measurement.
{"formula": "RbHSeO4", "space_group": "P1", "property": "large polarons", "method": {"name": "r²SCAN, by Fröhlich's model and Feynman's solution of it, from the band masses, the Born charges and the vibrations at Γ", "program": "dft", "known_error": "In our tests on six simple semiconductors and halides, the electrons' coupling lay within 20% of the value that follows from measurements in five (listed by Devreese, arXiv:cond-mat/0004497) and was half of it in CuCl (whose measured phonon we took from memory), and holes, edges of d or f bands and compounds of Pb, Bi or Po weren't tested."}, "notes": ["Spin–orbit coupling is left out. Where an edge is made of the levels of Se, other than s levels, it can change that carrier's mass severalfold, and the other values change with the mass.", "Masses are in electron masses, at the polar phonons' energy from each band edge, and α is the Fröhlich coupling. The model leaves out short-range forces, which can trap a carrier whatever its α.", "Here k is in the reciprocal vectors of the cell that is given.", "The remaining notes are on the crystal's structure and ground state.", "The gap in r²SCAN is typically 20 to 30% too narrow, by our tests."], "values": {"electron_frohlich_coupling": 4.55, "electron_polaron_binding_meV": 164, "electron_polaron_mass_m_e": 2.0, "hole_frohlich_coupling": null, "hole_polaron_binding_meV": null, "hole_polaron_mass_m_e": null, "mean_longitudinal_polar_phonon_meV": 34}, "structure": {"cell": {"a": 4.617, "b": 7.559, "c": 10.604, "alpha": 69.17, "beta": 78, "gamma": 89.4}, "sites": [["Rb", "1a", 0, 0, 0], ["Rb", "1a", 0.1477, 0.3322, 0.3402], ["Rb", "1a", 0.5763, 0.761, 0.6707], ["H", "1a", 0.1231, 0.3748, 0.6787], ["H", "1a", 0.4371, 0.3845, 0.9862], ["H", "1a", 0.7098, 0.7003, 0.356], ["Se", "1a", 0.2726, 0.8432, 0.3348], ["Se", "1a", 0.5848, 0.2514, 0.6674], ["Se", "1a", 0.8719, 0.507, 0.0056], ["O", "1a", 0.038, 0.6936, 0.8786], ["O", "1a", 0.0446, 0.7368, 0.2797], ["O", "1a", 0.1022, 0.3446, 0.0611], ["O", "1a", 0.1042, 0.9061, 0.461], ["O", "1a", 0.288, 0.3599, 0.7325], ["O", "1a", 0.4807, 0.0121, 0.2083], ["O", "1a", 0.4957, 0.6669, 0.4095], ["O", "1a", 0.5061, 0.1931, 0.5445], ["O", "1a", 0.6279, 0.069, 0.7991], ["O", "1a", 0.6509, 0.4052, 0.9317], ["O", "1a", 0.6622, 0.5526, 0.1316], ["O", "1a", 0.8641, 0.4133, 0.6079]], "relaxed_in": "r²SCAN", "starting_structure": "a measured one from the Crystallography Open Database"}, "ground_state": {"method": "r²SCAN", "program": "dft", "energy_above_hull_meV_per_atom": 0, "magnetic_order": "none"}, "notes_on_the_results": {"notes": ["ε∞ is 2.37 and ε₀ is 5.91, and 1/ε∞ − 1/ε₀, as a mean over directions, is 0.247. The longitudinal polar modes that screen most lie between 8 and 120 meV. One mean stands for them only roughly.", "Electrons, at Γ: the conductivity mass is 0.63, and α uses ⟨√m⟩² = 0.63. Summed over the polar modes, α is 4.55, and with a mean phonon of 34 meV the length √(ħ/2mω) is 13.4 Å. The polaron is bound by 164 meV, and its mass is 2.0.", "Holes, at Γ: the conductivity mass is 10, and α uses ⟨√m⟩² = 11. Summed over the polar modes, α is 19.15, and with a mean phonon of 34 meV the length √(ħ/2mω) is 3.2 Å. The polaron is bound by 1400 meV, and its mass is 27000. The polaron's binding and mass are unsure, since so strongly coupled a carrier may well trap itself and hop, which a large polaron's model doesn't describe. None of these numbers for the holes counts as a value, since in r²SCAN another valley at a point near k = (0.48, 0.44, 0.18), or a flat stretch of the band, lies within 0.05 eV of their edge, and the model leaves that out."]}, "run_times": {"this_property": ["r²SCAN DFPT Γ-point phonons, permittivity and Born charges with their ground state (21 atoms, 30 k-points, further k-points of its own for the field's response): 75 s on 16 vCPUs (Intel Xeon).", "r²SCAN single point with band energies, 4 runs (21 atoms, 30 k-points): from 7 s (bands at 15 k-points) to 59 s (bands at 189 k-points) on 16 vCPUs, summing to 81 s.", "Together these used 42 vCPU-minutes."]}}